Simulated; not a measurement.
{"formula": "K2Ca(CO3)2", "space_group": "R-3m", "property": "a first look at the mean thermal expansion and, from orthorhombic up, each axis's", "method": {"name": "quasi-harmonic phonons in a learned potential, starting from the crystal as relaxed in r²SCAN", "program": "the learned potential PET-OMAD", "settings": {"potential": "PET-OMAD"}, "run_in": "PET-OMAD", "in_general": "The potential, not DFT, relaxes the crystal, whose phonons are calculated with it pulled and pushed. Grüneisen's relation gives the expansion, at the volume of 0 K. A potential's phonons can change erratically with strain. Which axis expands most is often wrong. The potential gives the forces and stresses. Our own scripts relax the crystal and take its compliance and force constants by finite differences, phonopy interpolates those, and the scripts sum over the modes.", "caveats": ["In our test PET-OMAD ranked the axes rightly for only 11 of 22 crystals. It leaves out electrons, spins, defects, melting and other changes of phase, and any anharmonicity beyond the modes' shift with strain."]}, "structure": {"cell": {"a": 5.381, "c": 17.994}, "sites": [["K", "6c", 0, 0, 0.2088], ["Ca", "3a", 0, 0, 0], ["C", "6c", 0, 0, 0.4125], ["O", "18h", 0.1382, 0.8618, 0.5871]], "relaxed_in": "r²SCAN", "starting_structure": "a measured one from the Crystallography Open Database"}, "values": {"mean_linear_thermal_expansion_at_300_K_by_a_learned_potential_in_10⁻⁶/K": null, "mean_linear_thermal_expansion_from_300_to_1000_K_by_a_learned_potential_in_10⁻⁶/K": null, "mean_Grüneisen_parameter_at_300_K_by_a_learned_potential": null, "thermal_pressure_coefficient_at_300_K_by_a_learned_potential_in_MPa/K": null, "Reuss_bulk_modulus_at_300_K_by_a_learned_potential_in_GPa": null, "heat_capacity_at_constant_pressure_at_300_K_by_a_learned_potential_in_J/(K·mol_of_atoms)": null, "thermal_expansion_along_a_at_300_K_by_a_learned_potential_in_10⁻⁶/K": null, "thermal_expansion_along_b_at_300_K_by_a_learned_potential_in_10⁻⁶/K": null, "thermal_expansion_along_c_at_300_K_by_a_learned_potential_in_10⁻⁶/K": null}, "notes_on_the_results": {"notes": ["Thermal expansion, quasi-harmonic to first order, in the learned potential PET-OMAD, which learned PBEsol. The potential itself relaxed the crystal, to 13.63 Å³ per atom, and every value here is for that structure, which DFT didn't relax. The expansion isn't settled, since some modes change so steeply with strain that the approximation fails by 300 K, as it does near a soft mode or in a very anharmonic crystal. Taken at face value it gives a mean linear coefficient of 7.2 × 10⁻⁶/K. The numbers that follow may be far off, and aren't counted as results. The phonons are on a dense mesh, with the crystal pulled and pushed a little. The axes are those of its cell in R-3m, with a = 5.36 and c = 18.07 Å. The values along them are very unsure: the length of our pulls alone can part two equivalent directions by 10 × 10⁻⁶/K, as it did when hcp Zr was treated as orthorhombic. In our test PET-OMAD ranked the axes rightly for only 11 of 22 crystals. It leaves out electrons, spins, defects, melting and other changes of phase, and any anharmonicity beyond the modes' shift with strain.", "At 300 K the mean linear coefficient is 7.2 × 10⁻⁶/K: 10.0 across c and 1.8 along c. The mean coefficient is 2.9 at 100 K, 6.2 at 200 K, 7.7 at 400 K, 8.0 at 500 K, 8.3 at 700 K, 8.6 at 1000 K and 8.7 at 1300 K, and averages 8.2 from 300 to 1000 K. The modes and the stiffness are kept as at 0 K, so a real crystal's coefficient usually rises further when hot.", "At 300 K the coefficient is the mean Grüneisen parameter, 0.43, times the heat capacity, 2.09 J/(K cm³), over three times the bulk modulus, 40.9 GPa by Reuss's bound, all at the volume that zero-point motion gives at 0 K. The first two multiply to the thermal pressure coefficient, by which the pressure rises at fixed volume: 0.89 MPa/K.", "The lowest third of the modes, at 110 cm⁻¹ on average and with 48% of their kinetic energy on O, have a Grüneisen parameter of −0.06, and add −0.5 × 10⁻⁶/K to the mean coefficient. For the middle third (255 cm⁻¹, 59% on O) those are 1.07 and 7.6, and for the highest (1038 cm⁻¹, 57% on O) 0.07 and 0.1.", "Modes with a negative Grüneisen parameter, which stiffen as the crystal swells, take 6.7 × 10⁻⁶/K from the mean coefficient, which is 48% of what the rest adds. They lie at 89 cm⁻¹ on average, with 57% of their kinetic energy on K.", "If the cell were held, the thermal pressure would grow by 1.57 across c and 0.59 along c, in MPa/K. The compliances that turn that into strain, at the volume of 0 K, are S₁₁ + S₁₂ = 7.94, S₁₃ = −4.22 and S₃₃ = 25.4 per TPa.", "Zero-point motion changes the static crystal's volume by +0.68%, and warming to 300 K by a further +0.35%. That takes the bulk modulus from the static crystal's 42.2 GPa to 40.4. The heat capacity at 300 K is 17.3 J/(K·mol of atoms) at constant volume, and 17.3 at constant pressure."]}, "run_times": {"this_calculation": ["The learned potential PET-OMAD, relaxation (11 atoms): 14 s on 4 vCPUs (AMD EPYC).", "The learned potential PET-OMAD, relaxation, and quasi-harmonic phonons in supercells (11-atom unit cell): 93 s on 4 vCPUs (AMD EPYC).", "Together these used 7.1 vCPU-minutes."]}}